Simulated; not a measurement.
{"formula": "CaBr2·6H2O", "space_group": "P321", "property": "refractive index and optical absorption", "method": {"name": "r²SCAN+rVV10 by independent particles, moved to HSE06's gap, without excitons, local fields, phonons or spin–orbit coupling", "program": "dft", "known_error": "In our tests on 54 crystals with direct gaps over 1.2 eV, it missed the refractive index measured below the gap by 3% on average, while Abbe numbers were about a quarter too high, and absorption near the edge was often only half the measured."}, "notes": ["Local fields would lower the index and the absorption most for light polarised perpendicular to its chains.", "The remaining notes are on the crystal's structure and ground state.", "The gap in r²SCAN+rVV10 is typically 20 to 30% too narrow, by our tests."], "values": {"refractive_index_at_long_wavelengths": 1.61, "electronic_permittivity": 2.6, "refractive_index_at_589_nm": 1.63, "refractive_index_at_589_nm_by_polarisation": {"across c": 1.65, "along c": 1.6}, "birefringence_at_long_wavelengths": 0.055, "birefringence_at_589_nm": 0.056, "abbe_number": 47, "onset_of_direct_absorption_at_1_per_μm_eV": 5.46, "onset_above_band_gap_eV": 0.1, "onset_of_direct_absorption_at_10_per_μm_eV": 6.56, "direct_absorption_at_589_nm_per_μm": 0, "efficiency_of_an_ideal_solar_cell_0.5_μm_thick_by_direct_absorption_percent": 0.0}, "structure": {"cell": {"a": 8.053, "c": 3.903}, "sites": [["Ca", "1a", 0, 0, 0], ["O", "3e", 0.3015, 0, 0], ["O", "3f", 0.7952, 0, 0.5], ["H", "6g", 0.0968, 0.4229, 0.0984], ["H", "6g", 0.1097, 0.7759, 0.5286], ["Br", "2d", "1/3", "2/3", 0.4447]], "relaxed_in": "r²SCAN+rVV10", "starting_structure": "a measured one from the Crystallography Open Database"}, "ground_state": {"method": "r²SCAN+rVV10", "program": "dft", "energy_above_hull_meV_per_atom": 0, "magnetic_order": "none"}, "notes_on_the_results": {"notes": ["Every transition is moved up by 0.82 eV, which makes the least direct gap 5.37 eV, as in HSE06. That is also its band gap.", "The transition across r²SCAN+rVV10's least direct gap, at Γ, is allowed: its Kane energy 2|p|²/m is 1.67 eV, as a mean over polarisations (0.00 across c and 5.0 along c).", "Some polarisation reaches 1 per μm at 5.38 eV, and at 6.26 eV all of them do, a spread of 0.88 eV. By axis, it is first reached at 6.26 eV across c and 5.38 eV along c.", "Up to 12 eV, the mean ε₂, smoothed, has peaks of 3.7 at 8.7 eV and 3.3 at 11.0 eV.", "The onsets share the error of HSE06's gap. In our tests on crystals other than halides to which it gave 4 to 6 eV, HSE06 missed 14 measured band gaps by 0.4 eV on average, nearly always too narrow, and 28 edges of absorption by as much, either way.", "The remaining notes are on the crystal's structure and ground state.", "Its volume ends 5% smaller than in the measured structure from which it began. The calculation leaves out thermal and zero-point expansion."]}, "run_times": {"this_property": ["HSE06 single point with band energies (21 atoms, 36 k-points, bands at 1 k-point): 22 s on 16 vCPUs (AMD EPYC).", "r²SCAN+rVV10 single point with independent-particle optics, 2 runs (21 atoms, 84 k-points): 23 s (1 k-point for the optics, 41 empty bands) and 4.6 min (58 empty bands) on 4 vCPUs.", "Together these used 26 vCPU-minutes."]}}